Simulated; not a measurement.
{"material": "P6₃/mmc PtSn(10-10) on Pmmn Cu₃Sn(001)", "family": "joints between two conductors", "design": {"substrate": "Cu3Sn", "film": "PtSn", "fit": 1}, "method": "One abrupt interface between two stoichiometric slabs in vacuum, at 0 K, with the film strained to the substrate. Indices are on the axes of each space group's standard setting. Each crystal was relaxed beforehand in r²SCAN+rVV10 in VASP. The learned potential PET-MAD ranked its faces and endings, and with D3 chose the arrangement, and but for magnetic metals and some other magnets set the film's thinning and inner displacements and each slab's far face, which DFT holds as they are. r²SCAN+rVV10 in our DFT code (PAW, 480 eV, dipole correction) relaxed up to 6 Å on each side of the interface, and the same atoms of each slab alone, for up to three pairs of endings. The values are those of the pair with the highest work of separation less the cost of its two cuts, which is the potential's less what the bare slabs gain in DFT.", "check_against_measurements": {"summary": "The works were compared with published values for 30 pairs. The 6 pairs of solid elements, whose values rest on estimated surface energies, were 0.27 J/m² off (root mean square), but the 24 of a metal on a carbide, nitride or boride, mostly measured as liquid drops and then raised by 28% (the median by which the solid metals' calculated surface energies exceed their liquids' measured surface tensions), were 1.3 J/m² too high on average, and their differences hardly beat predicting none (1.15 against 1.26 J/m²). The work functions of 41 faces, nearly all of elements, were 0.31 eV off, and 0.11 eV too low on average. Works between other compounds, and the distance, are unchecked. About a fifth of the library was added after this comparison: most of its magnets, ordered alloys and semimetals, every crystal of over 24 atoms, and those with Pr, Nd or a noble gas.", "properties": {"work of separation": {"bar": "missed, with an error in a change of 1.18 J/m², against a bar of 0.45 and 1.44 for predicting no change", "least_change_taken_as_resolved": "1.45 J/m²"}, "contact potential": {"bar": "missed, with an error in a change of 0.41 eV, against a bar of 0.30 and 0.82 for predicting no change", "least_change_taken_as_resolved": "0.45 eV"}}}, "warnings": ["Nothing tests how far the two crystals would react in time, or whether this interface could be grown. Other faces, endings or oxygen contents can give very different values."], "substrate": {"formula": "Cu3Sn", "space_group": "Pmmn", "lattice_lengths_A": [4.282, 5.459, 4.757], "face": "(001)", "cells_in_the_ending": 1, "outer_planes_before_relaxing": "CuSn, Cu₂ at 0.9 Å, Cu₂ at 2.4 Å", "on_the_relaxed_bare_face": "each element's outermost atom lies at a depth of 0.0 Å for Sn and 0.5 Å for Cu", "bare_work_function_eV": 4.64}, "film": {"formula": "PtSn", "space_group": "P6_3/mmc", "lattice_lengths_A": [4.128, 4.128, 5.466], "face": "(10-10)", "cells_in_the_ending": 1, "outer_planes_before_relaxing": "Sn, Pt₂ at 1.2 Å, Sn at 2.4 Å", "on_the_relaxed_bare_face": "each element's outermost atom lies at a depth of 0.0 Å for Sn and 1.0 Å for Pt", "note": "The lattice lengths are the unstrained crystal's, and the bare levels the strained film's.", "bare_work_function_eV": 4.52}, "fit": "1 cell of PtSn(10-10) on 1 of Cu₃Sn(001), with [1-210] along [100], in 23.4 Å² and 40 atoms; the film is strained by +3.7% and −0.1% in the plane and −2.1% along its normal", "values": {"work_of_separation_J_per_m2": 2.25, "shortest_distance_across_A": 2.74, "contact_potential_eV": -0.12}, "standard_errors": {}, "definitions": {"work_of_separation_J_per_m2": "The energy to part the interface into two relaxed slabs, with the film still strained.", "shortest_distance_across_A": "The shortest distance between an atom of the substrate and one of the film.", "contact_potential_eV": "The film's work function less the substrate's, on the bare faces that join."}, "search": ["the learned potential PET-MAD, with D3's dispersion, relaxed 32 placings, and has a work of separation of 2.38 J/m² for this one", "Cu₃Sn ends, before relaxing and in one cell of its face, in CuSn, Cu₂ at 0.9 Å, Cu₂ at 2.4 Å", "PtSn ends, before relaxing and in one cell of its face, in Sn, Pt₂ at 1.2 Å, Sn at 2.4 Å"], "other_endings": [], "bonding": "shortest distance across 2.74 Å (Sn–Cu, the film's atom first); contacts within 1.17 times their covalent radii and 0.7 Å of both atoms' shortest: Sn–Cu 17.1 per nm² at 2.74 Å, Pt–Sn 8.6 per nm² at 2.79 Å, Pt–Cu 8.6 per nm² at 3.06 Å", "structure": {"cell_A": [[4.282, 0.0, 0.0], [0.0, 5.459, 0.0], [0.0, 0.0, 40.32]], "symbols": "Sn Cu Cu Cu Cu Cu Cu Sn Sn Cu Cu Cu Cu Cu Cu Sn Sn Cu Cu Cu Cu Cu Cu Sn Sn Pt Pt Sn Sn Pt Pt Sn Sn Pt Pt Sn Sn Pt Pt Sn", "substrate_atoms": 24, "positions_from_the_learned_potential_A": [[2.14, 0.0, 6.87], [2.14, 2.73, 7.27], [4.28, 4.07, 7.8], [0.0, 1.39, 7.79], [2.14, 4.15, 9.32], [2.14, 1.31, 9.32], [4.28, 0.0, 9.94], [0.0, 2.73, 10.17], [2.14, 0.0, 11.68], [2.14, 2.73, 11.86], [0.0, 4.08, 12.55], [0.0, 1.38, 12.55], [2.14, 4.11, 14.04], [2.14, 1.35, 14.04], [0.0, 5.46, 14.71], [0.0, 2.73, 14.89], [2.14, 0.0, 16.4], [2.14, 2.73, 16.57], [4.28, 4.07, 17.26], [4.28, 1.4, 17.27], [2.14, 4.09, 18.74], [2.14, 1.37, 18.74], [4.28, 0.0, 19.4], [0.0, 2.73, 19.7], [4.28, 2.72, 33.45], [2.14, 4.1, 32.5], [2.14, 1.34, 32.5], [4.28, 5.45, 31.46], [2.14, 2.72, 30.17], [4.28, 4.08, 29.08], [0.0, 1.35, 29.08], [2.14, 5.45, 27.99], [0.0, 2.72, 26.71], [2.14, 4.08, 25.62], [2.14, 1.35, 25.62], [0.0, 5.45, 24.52], [2.14, 2.72, 23.25], [4.28, 4.08, 22.14], [0.0, 1.36, 22.14], [2.14, 5.45, 21.11]], "relaxed_positions_A": [[2.14, 0.0, 6.87], [2.14, 2.73, 7.27], [4.28, 4.07, 7.8], [0.0, 1.39, 7.79], [2.14, 4.15, 9.32], [2.14, 1.31, 9.32], [4.28, 0.0, 9.94], [0.0, 2.73, 10.17], [2.14, 0.0, 11.68], [2.14, 2.73, 11.86], [0.0, 4.08, 12.55], [0.0, 1.38, 12.55], [2.14, 4.11, 14.04], [2.14, 1.35, 14.04], [0.0, 5.46, 14.71], [-0.0, 2.73, 14.93], [2.14, -0.0, 16.42], [2.14, 2.73, 16.6], [4.28, 4.07, 17.31], [4.28, 1.39, 17.31], [2.14, 4.09, 18.77], [2.14, 1.37, 18.77], [4.28, -0.0, 19.44], [-0.0, 2.73, 19.74], [4.28, 2.73, 33.48], [2.14, 4.11, 32.52], [2.14, 1.34, 32.52], [4.28, 5.45, 31.49], [2.14, 2.72, 30.2], [4.28, 4.09, 29.11], [-0.0, 1.36, 29.11], [2.14, 5.45, 28.01], [-0.0, 2.72, 26.74], [2.14, 4.09, 25.65], [2.14, 1.36, 25.65], [-0.0, 5.45, 24.56], [2.14, 2.72, 23.26], [4.28, 4.09, 22.17], [0.0, 1.36, 22.17], [2.14, 5.46, 21.14]], "largest_force_eV_per_A": 0.018}, "run_times": ["structure search with the learned potential PET-MAD and D3 (40 atoms): 137 s on 16 vCPUs (AMD EPYC).", "r²SCAN+rVV10 relaxation of a slab in our DFT code, 3 runs (16 to 40 atoms): 49 to 159 s each on 16 vCPUs (AMD EPYC, Intel Xeon).", "r²SCAN+rVV10 single point of a slab in our DFT code, 3 runs (16 to 40 atoms): 24 to 112 s each on 16 vCPUs (AMD EPYC, Intel Xeon)."]}